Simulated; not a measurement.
{"formula": "MgTiTa", "space_group": "P4/nmm", "property": "optical response and colour of a metal", "method": {"name": "r²SCAN", "program": "dft", "known_error": "In our tests on 21 metals, its reflectance near 633 nm missed the measured one by 4 percentage points in the median, but by 19 to 28 in copper, TiN and AuAl₂, and in an earlier test by 38 in VN."}, "notes": ["The spectrum is that of independent particles, without local fields or spin–orbit coupling. The free electrons' damping isn't calculated, but taken as 0.1 eV. The transitions between bands are smeared by 0.1 eV, and their lifetimes, which would smooth peaks and dips, are left out.", "A reflectance is a flat surface's at normal incidence, and the colour is that of its mirror reflection in daylight. They and ε are means over polarisations. The film is free-standing and has that mean ε, and the sunlight is AM1.5G. The sphere is far smaller than the wavelength, and a value for a range is a mean over photon energy. The dip is the lowest clear local minimum from 390 to 750 nm, and its place is only rough.", "The lowest plasmon is taken as the first energy at which ε₁ rises through zero with an ε₂ under 2, or under 5 if that zero is sharp. The strongest peak of energy loss can lie far higher. Over 8 eV ε₁ often grazes zero, so the plasmon can be many eV wide, and another zero could have counted. Its energy hasn't been tested against measurement."], "structure": {"origin_choice": 2, "cell": {"a": 3.285, "c": 10.681}, "sites": [["Mg", "2c", 0.25, 0.25, 0.0932], ["Ti", "2c", 0.25, 0.25, 0.7202], ["Ta", "2c", 0.25, 0.25, 0.4242]], "relaxed_in": "r²SCAN", "starting_structure": "a calculated one from the Alexandria database"}, "values": {"unscreened_plasma_energy_of_free_electrons_eV": 3.63, "least_unscreened_plasma_energy_over_polarisations_eV": 2.68, "polarisation_of_plasmon_and_onset": "across c", "lowest_plasmon_eV": 13.94, "interband_onset_eV": null, "reflectance_percent": {"450 nm": 54, "550 nm": 52, "633 nm": 67, "650 nm": 69}, "permittivity_at_633_nm": {"ε1": -12, "ε2": 18}, "dip_in_reflectance": {"wavelength_nm": 490, "reflectance_percent": 50}, "interband_ε2": {"0.5 eV": 37, "0.75 eV": 65, "1 eV": 56, "1.25 eV": 39, "1.5 eV": 35, "2 eV": 17, "3 eV": 15, "5 eV": 7.7}, "plasmonic_quality_−ε1/ε2_at_633_nm": 0.65, "colour_CIELAB": {"L*": 79, "a*": 9, "b*": 2, "C*": 10}, "sunlight_absorbed_by_an_opaque_piece_percent": 38, "daylight_through_a_10_nm_film_percent": 28, "width_of_hyperbolic_range_eV": 0.0, "absorption_of_a_small_sphere_in_water_um2_per_um3": {"400 to 700 nm": 15, "700 to 1350 nm": 3.6}, "mean_interband_ε2_from_800_to_2500_nm": 48}, "ground_state": {"method": "r²SCAN", "program": "dft", "energy_above_hull_meV_per_atom": 69, "magnetic_order": "none"}, "notes_on_the_results": {"notes": ["The free electrons' plasma energy is 3.63 eV (4.0 across c and 2.7 along c). The plasmon is given for light polarised across c, where the crystal conducts best. That polarisation's ε₁ first rises through zero at 0.58 eV, but with an ε₂ of 45 that is too damped to count as a plasmon. The lowest zero that is sharp, or has little loss, is the plasmon at 13.94 eV.", "Up to 8 eV, the mean ε₂ of the transitions between bands has local peaks of 68 at 0.8 eV and 18 at 2.7 eV. For light polarised across c, the ε₂ of the transitions between bands is already over 1 at 0.3 eV, the lowest energy that is looked at, so no onset is given. A clear window, in which it stays under 1 just above the plasmon, is looked for only where the plasmon lies under 5 eV.", "The absorption of a small sphere of it in water has no strong, clear peak between 0.5 and 5 eV, but rises to 67 μm² per μm³ by 5 eV. The sphere's plasmon needs ε₁ near −3.5 and a small ε₂.", "From 2.21 eV to 2.82 eV, ε₁ is negative for one polarisation and positive for another, and that is the widest of several such stretches. But to count as hyperbolic it has to be larger in size than ε₂ in both, and no such range is 0.05 eV wide. Within that stretch it comes nearest at 2.30 eV, where ε is −5.4 + 15i across c and 4.2 + 11i along c."]}, "run_times": {"this_property": ["r²SCAN single point with independent-particle optics (6 atoms, 512 k-points, 128-point k-mesh for the optics, 90 bands, k·p interpolation between the k-points): 41 s on 4 vCPUs (AMD EPYC)."]}}